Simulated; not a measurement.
{"formula": "TaSeO5", "space_group": "P1", "property": "refractive index and optical absorption", "method": {"name": "r²SCAN by independent particles, moved to HSE06's gap, without excitons, local fields, phonons or spin–orbit coupling", "program": "dft", "known_error": "In our tests on 54 crystals with direct gaps over 1.2 eV, it missed the refractive index measured below the gap by 3% on average, while Abbe numbers were about a quarter too high, and absorption near the edge was often only half the measured."}, "notes": ["The onsets share the error of HSE06's gap. In our tests on 35 oxides of early transition metals to which it gave over 4 eV, HSE06's gap was always wider than the measured one, mostly an edge of absorption, by 1.0 eV on average.", "Coordinates of k are in the reciprocal axes of the conventional cell.", "The remaining notes are on the crystal's structure and ground state.", "In a wide-gap oxide of Ti, V, Nb, Ta, Mo or W, the gap in r²SCAN is typically 0 to 15% below the measured edge of absorption, by our tests."], "caution": "Some of these results are doubtful; see the notes after them.", "structure": {"cell": {"a": 5.283, "b": 6.853, "c": 7.199, "alpha": 104.32, "beta": 111.78, "gamma": 104.52}, "sites": [["Ta", "1a", 0, 0, 0], ["Ta", "1a", 0.4033, 0.5065, 0.5097], ["Se", "1a", 0.4036, 0.1203, 0.7352], ["Se", "1a", 0.5758, 0.8408, 0.2468], ["O", "1a", 0.1109, 0.5727, 0.5155], ["O", "1a", 0.2239, 0.1607, 0.8874], ["O", "1a", 0.229, 0.2152, 0.2868], ["O", "1a", 0.272, 0.833, 0.0527], ["O", "1a", 0.5104, 0.3721, 0.7348], ["O", "1a", 0.4649, 0.6073, 0.276], ["O", "1a", 0.7304, 0.053, 0.4652], ["O", "1a", 0.7217, 0.1501, 0.9455], ["O", "1a", 0.7427, 0.7656, 0.7288], ["O", "1a", 0.789, 0.8129, 0.1313]], "relaxed_in": "r²SCAN", "starting_structure": "a calculated one from the Alexandria database"}, "values": {"refractive_index_at_long_wavelengths": 1.87, "electronic_permittivity": 3.5, "refractive_index_at_589_nm": 1.91, "refractive_index_at_589_nm_by_polarisation": {"at 33° from c": 1.85, "at 22° from a": 1.91, "at 63° from c": 1.97}, "birefringence_at_long_wavelengths": 0.099, "birefringence_at_589_nm": 0.112, "abbe_number": 31, "onset_of_direct_absorption_at_1_per_μm_eV": 4.93, "onset_above_band_gap_eV": 0.19, "onset_of_direct_absorption_at_10_per_μm_eV": 5.44, "direct_absorption_at_589_nm_per_μm": 0, "efficiency_of_an_ideal_solar_cell_0.5_μm_thick_by_direct_absorption_percent": 0.0}, "ground_state": {"method": "r²SCAN", "program": "dft", "energy_above_hull_meV_per_atom": 88, "magnetic_order": "none"}, "notes_on_the_results": {"notes": ["Every transition is moved up by 1.09 eV, which makes the least direct gap 4.93 eV, as in HSE06. The band gap in HSE06 is 4.75 eV, and without phonons nothing is absorbed between the two.", "The transition across r²SCAN's least direct gap, at the zone-boundary point k = (0, 0, 0.5), is weak: its Kane energy 2|p|²/m is 0.13 eV, as a mean over polarisations. The first transition at that point whose mean Kane energy is 1 eV or more lies 1.30 eV higher.", "Some polarisation reaches 1 per μm at 4.93 eV, and at 5.07 eV all of them do, a spread of 0.15 eV. The first polarisation lies at 38° from b and the last at 32° from a, 83° apart.", "Up to 12 eV, the mean ε₂, smoothed, has peaks of 4.3 at 6.3 eV and 3.1 at 10.8 eV.", "Spin–orbit coupling, which is left out, narrows the least direct gap by 0.07 eV, and may move the onsets by as much."]}, "run_times": {"this_property": ["HSE06 single point with band energies (14 atoms, 36 k-points, bands at 9 k-points): 28 s on 16 vCPUs (AMD EPYC).", "r²SCAN single point with independent-particle optics, 2 runs (14 atoms, 80 k-points): 44 s (1 k-point for the optics, 36 empty bands) and 20 min (56 empty bands) on 4 vCPUs (AMD EPYC).", "Together these used 89 vCPU-minutes."]}}